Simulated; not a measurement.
{"formula": "YbFe4Al8", "space_group": "I4/mmm", "property": "magnetic ground state among collinear orders", "method": {"name": "r²SCAN", "program": "dft", "known_error": "On metals of V to Ni other than oxides and halides in our tests, it told rightly whether a magnet has a net moment or is an antiferromagnet in 82 of 96, made strong magnets' net moments 14% too large on average, and gave moments to 13 of 22 that have no magnetic order."}, "notes": ["The moments are spins alone, and a site's is that within a sphere whose radius is about 0.4 of its atom's shortest bond.", "A label such as Al1 counts that element's sites, in the structure's order.", "The values with spin–orbit coupling rest on a further run, with no atom moved and the spins started along c. All the others leave it out.", "Moments that are too large can reverse the polarisation's sign, as they do in iron.", "r²SCAN binds trivalent Yb too weakly, by about 0.6 eV for each Yb atom beyond its usual error, and divalent YbCl₂ by 0.4, in our tests against measurement. It also puts Yb's filled 4f levels too high, which narrows the gap of a compound of divalent Yb or closes it.", "In our tests r²SCAN made most magnetic metals' net moments too large, a few by over half. A weak moment can be several times too large, and even a large one may not be real."], "caution": "Some of these results are doubtful; see the notes after them.", "structure": {"cell": {"a": 8.706, "c": 4.998}, "sites": [["Yb", "2a", 0, 0, 0], ["Fe", "8f", 0.25, 0.25, 0.25], ["Al", "8i", 0.3394, 0, 0], ["Al", "8j", 0.277, 0.5, 0]], "relaxed_in": "r²SCAN", "starting_structure": "a calculated one from the Materials Project"}, "values": {"magnetic_order": "ferromagnetic", "kind_of_order_is_decided_in_this_method": true, "net_moment_μB_per_formula_unit": 7.54, "magnetisation_T": 0.46, "site_moments_μB": {"Yb": 0.1, "Fe": 2.04, "Al1": -0.04, "Al2": -0.04}, "spin_polarisation_at_fermi_level_percent": -46, "with_spin_orbit": {"sizes_of_spin_moments_μB": {"Yb": 0.16, "Fe": 2.04}, "net_spin_moment_μB_per_formula_unit": 7.66}, "without_it_on_the_same_k_points": {"sizes_of_spin_moments_μB": {"Yb": 0.15, "Fe": 2.05}, "net_spin_moment_μB_per_formula_unit": 7.71}, "list_of_orders": [{"order": "parallel spins", "energy_meV_per_magnetic_atom": 0}, {"order": "spins opposed in none of the Fe–Fe pairs at 2.50 Å, 1/4 at 4.35 Å and half at 6.16 Å", "energy_meV_per_magnetic_atom": 8.9}, {"order": "spins opposed in none of the Fe–Fe pairs at 2.50 Å, half at 4.35 Å and half at 6.16 Å", "energy_meV_per_magnetic_atom": 12.4}, {"order": "spins opposed in none of the Fe–Fe pairs at 2.50 Å, all at 4.35 Å and none at 6.16 Å", "energy_meV_per_magnetic_atom": 18.0}, {"order": "spins opposed in all of the Fe–Fe pairs at 2.50 Å, all at 4.35 Å and none at 6.16 Å", "energy_meV_per_magnetic_atom": 256}]}, "measured": ["The measured magnetic order of its Fe atoms is antiferromagnetic, at low temperature (quoted by Marciniak et al., arXiv:2105.05064, 2021).", "A real order can be non-collinear, or repeat over a longer distance than any of the few arrangements that are calculated."], "ground_state": {"method": "r²SCAN", "program": "dft", "energy_above_hull_meV_per_atom": 0}, "notes_on_the_results": {"notes": ["By their coarse meshes of k-points, the list's energies can be several meV off.", "The polarisation is averaged over about 0.1 eV, and is negative since it favours the minority spin.", "This is the lowest state found from 16 collinear starts. The list's distances and energies, per Fe, are from rougher runs with fewer k-points, on the structure relaxed from parallel spins. With the two compared states relaxed and with the full k-points, the best other state of short period lies 16.8 meV per Fe higher. An order that turns over less often, as with two layers up and two down, lies closer to parallel spins, at +9.8 meV per Fe with the full k-points, but isn't counted as the best other state. At least one more order whose period is longer than the shortest in its direction lies closer too, and isn't counted either. The list leaves out further states, from +18.9 up.", "Spin–orbit coupling takes the ground state's density of states at the Fermi level from 0.54 to 0.68 per eV per atom."]}}